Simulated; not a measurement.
{"film": "amorphous Sc₂O₃", "guest": "Cu", "method": "Plane-wave PAW DFT in our DFT code, at Γ, in fixed periodic cells with one added atom of the guest. Many starts were proposed by a learned potential, and r²SCAN found every structure here, with a cutoff of 330 eV, coarse grids and a held total spin. Energies are single points at those structures, with a free spin and the program's search for lower electronic states, in r²SCAN, r²SCAN+rVV10 and PBEsol at 570 eV, and in HSE06 and DD-PBE0 at 510 eV. (The cutoffs are smooth, and the program's warnings quote their upper ends, 10% higher.) Another method may prefer another site, spin or path than r²SCAN's. DD-PBE0 is PBE0 with 1/ε∞ of exact exchange, here 0.23. A full shell with a wide gap was tested for a magnetic state only in r²SCAN. There is no spin–orbit coupling, and no thermal or zero-point term. A cell's highest filled and lowest empty Kohn–Sham levels are given where they lie at the guest, shifted for its images, which can put them outside the gap.", "cells": "The film is modelled by 6 periodic cells, with no surface, which were chosen from 11 for a low energy and a wide gap. First the learned potential PET-MAD-S 1.6 quenched them from the melt at a median rate of about 300 K/ps, with springs to keep hot anions from pairing. r²SCAN, in an earlier build of our DFT code, then aged each by keeping whichever of over 100 local disturbances lowered it, and r²SCAN+rVV10 relaxed it to zero stress. This record uses 2 of them.", "check_against_measurements": "We found no measured energy of solution or charge level to check these against. Ten ions' bonds in silica, two silicate glasses and As₂Se₃ were a mean of 3.7% from those in X-ray absorption, and mostly too long, which missed our mark of 3%. The measured ions have compensating charges nearby, which these lack, and six are in a glass of another composition.", "known_errors": "Cells scatter by a median 0.14 eV, and in 10 trials another seed's first search moved the stablest energy by a mean of 0.15 eV (each about 6% of a typical one), and at worst by 0.65 eV. In cells four times as large, 9 energies at charge +1 moved by a mean of 0.02 eV (about 1%), 16 at +2 by 0.10 eV (2%), and 10 at higher charges by 0.25 eV (5%), and at worst by 0.53 eV. About a tenth of charged sites have a potential that is centred away from the guest, and can be further off. VASP's r²SCAN, at the same structures, differed from 21 energies of solution by a mean of 0.04 eV (1.5%). A search twice as hard found a site over 0.1 eV lower for 16 of 81 charges, and ended that much higher for 3. Real films have rarer and deeper sites, and other defects, than a few small cells do, and their density may differ.", "film_alone": {"atoms_in_a_cell": {"O": 63, "Sc": 42}, "density_g_per_cm3": 3.88, "r²SCAN_permittivity_at_Γ_as_a_median_of_three_cells": {"static": 20.17, "optical": 4.29}, "gap_at_Γ_eV": {"r²SCAN": 4.35, "r²SCAN+rVV10": 4.34, "PBEsol": 3.83, "HSE06": 5.58, "DD-PBE0": 6.14}}, "definitions": "An energy of solution is that of moving one atom from its own crystal (fcc Cu, relaxed in each semilocal method on a dense mesh), or from the vacuum, to the lowest site found in a cell. Any electrons go to or from the middle of that method's gap. A real contact sets another Fermi level, and each eV higher adds the charge × 1 eV, so a negative energy needn't mean that the metal dissolves. A charge is the whole cell's, and needn't be the guest's oxidation state. Its images are corrected by Kumagai and Oba's scheme. Charges from −1 to +2 were tried. A learned potential relaxed over 100 starts in a cell, in its voids and its bonds, and at each charge r²SCAN relaxed the lowest few and some others. In cell 1 r²SCAN also started from low sites found there for Co, Li and Ag. In cell 2 r²SCAN also started from low sites found there for Co, Li, Ag and Fe. The guest replaces no atom, so a slow reaction with the film could end lower. A charge has values only if r²SCAN leaves no loose electron, hole or spin in the film in at least half of the cells, though the film's own bonds may take up or give a pair of electrons. A level under 0 or over the gap lies in a band. Two of the film's atoms count as bonded up to 0.33 Å over their covalent radii's sum, unless both are Si, Ge, B or P and they share two or more N, O or C neighbours. A bond is listed as broken or made only if their distance also changes by over 0.5 Å, and a metal's contacts with metals, Si or Ge aren't listed.", "stablest_charge_at_mid-gap": {"r²SCAN": "+1", "r²SCAN+rVV10": "+1", "PBEsol": "+1", "HSE06": "+1", "DD-PBE0": "+1"}, "its_mean_energy_of_solution_eV": {"from_its_crystal": {"r²SCAN": 0.87, "r²SCAN+rVV10": 0.77, "PBEsol": 0.81}, "from_the_free_atom": {"r²SCAN": -3.03, "r²SCAN+rVV10": -3.37, "PBEsol": -3.26, "HSE06": -2.34, "DD-PBE0": -2.37}}, "references'_moments_μB": {"the_free_atom": 1.0}, "mean_charge_levels_over_the_valence_edge_eV": {"r²SCAN": {"+2/+1": 1.54, "+1/−1": 3.45}, "r²SCAN+rVV10": {"+2/+1": 1.53, "+1/−1": 3.43}, "PBEsol": {"+2/+1": 1.11, "+1/−1": 3.13}, "HSE06": {"+2/+1": 2.37, "+1/−1": 4.27}, "DD-PBE0": {"+2/+1": 2.6, "+1/−1": 4.53}}, "methods_agree_on": {"the_stablest_charge": true, "the_sign_from_its_crystal": true, "the_sign_from_the_free_atom": true}, "by_charge": {"−1": {"mean_from_its_crystal_eV": {"r²SCAN": 3.42, "r²SCAN+rVV10": 3.28, "PBEsol": 3.25}, "mean_from_the_free_atom_eV": {"r²SCAN": -0.48, "r²SCAN+rVV10": -0.85, "PBEsol": -0.82, "HSE06": 0.61, "DD-PBE0": 0.54}, "r²SCAN_lowest_sites": {"cell 1": {"from_its_crystal_eV": 3.09, "charge_correction_in_that_eV": 0.07, "film's_bonds_changed": {"broken": {"Sc–O": 19}, "made": {"Sc–O": 17}}, "neighbours_Å": "O 2.06, O 2.24, O 2.25, Sc 2.59, Sc 2.62, Sc 2.89", "guest's_Bader_charge_e": -0.37, "cell's_moment_μB": 0, "highest_filled_level": {"over_the_film's_valence_edge_eV": 2.44, "share_on_the_guest": 0.36}, "atoms_within_3.6_Å_of_the_guest_xyz": "O 1.62 1.26 -0.13; O 1.01 -1.26 -1.55; O 1.03 -1.04 1.71; Sc -2.00 1.34 -0.96; Sc 1.24 -2.30 0.18; Sc -0.18 0.20 2.79; O -1.19 2.54 0.67; Sc -2.14 -1.73 0.90; Sc -0.91 -1.34 -2.44; Sc 0.56 2.92 -0.47; Sc 2.70 -0.08 -1.39; O -0.41 2.27 -2.14; O -2.03 -0.48 2.46; O -0.66 -3.19 0.58; O -2.35 -2.13 -1.16; O 1.22 1.76 2.78; O -2.40 0.11 -2.65; Sc 2.86 1.53 1.52"}, "cell 2": {"from_its_crystal_eV": 3.75, "charge_correction_in_that_eV": 0.07, "film's_bonds_changed": {"broken": {"Sc–O": 8}, "made": {"Sc–O": 5}}, "neighbours_Å": "O 2.07, O 2.17, O 2.56, Sc 2.56, Sc 2.87, Sc 2.93, Sc 3.31", "guest's_Bader_charge_e": -0.38, "cell's_moment_μB": 0, "highest_filled_level": {"over_the_film's_valence_edge_eV": 2.2, "share_on_the_guest": 0.4}, "atoms_within_3.6_Å_of_the_guest_xyz": "O -0.50 -1.22 -1.60; O -1.44 -0.67 1.48; O -1.91 1.36 -1.02; Sc 2.31 -1.10 0.02; Sc -0.86 2.73 0.28; Sc -0.95 0.57 -2.67; Sc 2.00 1.93 -0.93; O 1.17 -2.54 0.93; O 0.16 2.28 2.08; Sc 0.20 -1.81 2.53; O 0.52 1.93 -2.48; Sc -3.18 0.50 0.43; Sc -1.22 0.87 2.94; Sc 1.88 1.13 2.47; O 0.50 -0.04 3.43; O -3.23 -1.28 -0.53; O 2.80 -0.88 1.95; Sc -2.45 -2.41 0.93; O -2.44 2.10 1.59"}}}, "0": {"mean_from_its_crystal_eV": {"r²SCAN": 2.47, "r²SCAN+rVV10": 2.36, "PBEsol": 2.35}, "mean_from_the_free_atom_eV": {"r²SCAN": -1.42, "r²SCAN+rVV10": -1.77, "PBEsol": -1.72, "HSE06": -0.56, "DD-PBE0": -0.59}, "r²SCAN_lowest_sites": {"cell 1": {"from_its_crystal_eV": 2.5, "film's_bonds_changed": {"broken": {"Sc–O": 16}, "made": {"Sc–O": 14}}, "neighbours_Å": "O 2.09, O 2.10, O 2.16, O 2.44, Sc 2.61", "guest's_Bader_charge_e": 0.26, "cell's_moment_μB": 1.0, "guest's_Hirshfeld_moment_μB": 0.27, "highest_filled_level": {"over_the_film's_valence_edge_eV": 3.19, "share_on_the_guest": 0.34}, "atoms_within_3.6_Å_of_the_guest_xyz": "O 1.71 1.19 -0.15; O -1.41 -0.18 1.55; O 1.04 -1.27 -1.41; O 1.36 -1.02 1.75; Sc -1.92 1.33 -1.16; O -1.06 2.47 0.57; Sc 1.41 -2.35 0.27; Sc 0.07 0.17 2.84; Sc -0.77 -1.38 -2.49; Sc 0.68 2.85 -0.55; Sc 2.76 -0.15 -1.42; Sc -2.61 -1.60 0.84; O -0.30 2.24 -2.24; O -2.21 -2.11 -1.19; O -0.46 -3.24 0.49; O 1.38 1.70 2.75; O -3.50 0.37 -0.40"}, "cell 2": {"from_its_crystal_eV": 2.45, "film's_bonds_changed": "none", "neighbours_Å": "O 1.84, O 1.90, O 2.25", "guest's_Bader_charge_e": 0.33, "cell's_moment_μB": 1.0, "guest's_Hirshfeld_moment_μB": 0.2, "atoms_within_3.6_Å_of_the_guest_xyz": "O -0.06 0.09 -1.84; O -0.66 0.07 1.78; O 2.06 -0.05 0.92; Sc -2.02 -1.34 0.98; Sc 0.97 1.36 2.04; Sc -0.79 -1.92 -1.81; O -0.09 2.66 0.91; Sc -1.92 1.05 -1.96; Sc 2.15 -1.96 0.50; O 0.83 -2.80 -0.90; O -3.07 -0.38 -0.56; Sc 1.18 1.58 -2.59; O 2.87 0.68 -1.76; O -2.70 2.31 -0.57"}}}, "+1": {"mean_from_its_crystal_eV": {"r²SCAN": 0.87, "r²SCAN+rVV10": 0.77, "PBEsol": 0.81}, "mean_from_the_free_atom_eV": {"r²SCAN": -3.03, "r²SCAN+rVV10": -3.37, "PBEsol": -3.26, "HSE06": -2.34, "DD-PBE0": -2.37}, "r²SCAN_lowest_sites": {"cell 1": {"from_its_crystal_eV": 0.86, "charge_correction_in_that_eV": 0.07, "film's_bonds_changed": "none", "neighbours_Å": "O 1.81, O 1.82, Sc 3.25", "guest's_Bader_charge_e": 0.62, "cell's_moment_μB": 0, "highest_filled_level": {"over_the_film's_valence_edge_eV": 0.73, "share_on_the_guest": 0.67}, "atoms_within_3.6_Å_of_the_guest_xyz": "O 0.09 0.62 1.69; O -0.14 -0.25 -1.79; O 2.35 -1.14 0.20; Sc -1.18 1.62 -1.80; Sc 1.29 -1.91 -1.48; O -0.29 -2.77 -0.32; O -1.49 2.52 0.06; Sc 2.10 -0.28 2.05; O 0.83 2.25 -1.82; Sc -1.25 -0.47 2.77; O -2.82 -0.95 0.93; O 2.77 1.37 0.83; Sc -0.01 2.63 1.83; Sc -2.95 1.20 0.64; O -2.96 0.62 -1.32; O 0.77 -1.49 3.07"}, "cell 2": {"from_its_crystal_eV": 0.88, "charge_correction_in_that_eV": 0.09, "film's_bonds_changed": "none", "neighbours_Å": "O 1.80, O 1.85, O 2.33, O 2.53, Sc 2.60", "guest's_Bader_charge_e": 0.58, "cell's_moment_μB": 0, "highest_filled_level": {"over_the_film's_valence_edge_eV": 0.68, "share_on_the_guest": 0.6}, "atoms_within_3.6_Å_of_the_guest_xyz": "O -0.04 -0.11 -1.80; O -0.60 -0.19 1.74; O 2.13 -0.22 0.91; O -0.01 2.39 0.83; Sc 1.08 1.17 2.05; Sc -1.99 -1.51 1.02; Sc -1.88 0.87 -1.99; Sc -0.72 -2.10 -1.91; O -2.96 -0.56 -0.55; O 0.89 -2.87 -0.88; Sc 2.26 -2.13 0.50; Sc 1.25 1.38 -2.61; O 2.92 0.48 -1.77; O -2.64 2.14 -0.60; O -0.54 2.39 -2.64"}}}, "+2": {"mean_from_its_crystal_eV": {"r²SCAN": 1.51, "r²SCAN+rVV10": 1.41, "PBEsol": 1.62}, "mean_from_the_free_atom_eV": {"r²SCAN": -2.39, "r²SCAN+rVV10": -2.73, "PBEsol": -2.46, "HSE06": -1.91, "DD-PBE0": -1.89}, "r²SCAN_lowest_sites": {"cell 1": {"from_its_crystal_eV": 1.44, "charge_correction_in_that_eV": 0.3, "film's_bonds_changed": {"broken": {"Sc–O": 3}}, "neighbours_Å": "O 1.88, O 1.94, O 1.97, O 2.01, O 2.43", "guest's_Bader_charge_e": 1.06, "cell's_moment_μB": 1.0, "guest's_Hirshfeld_moment_μB": 0.59, "highest_filled_level": {"over_the_film's_valence_edge_eV": 0.39, "share_on_the_guest": 0.35}, "lowest_empty_level": {"over_the_film's_valence_edge_eV": 2.12, "share_on_the_guest": 0.57}, "atoms_within_3.6_Å_of_the_guest_xyz": "O 1.32 0.63 -1.18; O -1.25 -0.19 1.46; O 0.99 -1.67 0.34; O -1.26 1.43 -0.63; O -1.14 -1.01 -1.89; Sc 0.46 2.58 -1.02; Sc -1.48 2.03 1.32; Sc -2.68 -0.89 -0.38; Sc -0.53 -2.23 1.72; Sc 0.55 -0.15 -2.90; Sc 2.74 -0.98 -0.75; O 1.53 1.46 2.21; Sc 0.07 -2.82 -1.20; O -1.56 -2.66 0.07; Sc 0.32 0.30 3.33; O 1.45 -1.93 -2.40; O -0.04 3.43 0.80"}, "cell 2": {"from_its_crystal_eV": 1.58, "charge_correction_in_that_eV": 0.27, "film's_bonds_changed": {"broken": {"Sc–O": 4}, "made": {"Sc–O": 6}}, "neighbours_Å": "O 1.83, O 1.89, O 1.92, O 2.06", "guest's_Bader_charge_e": 1.06, "cell's_moment_μB": 1.0, "guest's_Hirshfeld_moment_μB": 0.6, "highest_filled_level": {"over_the_film's_valence_edge_eV": 0.46, "share_on_the_guest": 0.35}, "lowest_empty_level": {"over_the_film's_valence_edge_eV": 2.14, "share_on_the_guest": 0.57}, "atoms_within_3.6_Å_of_the_guest_xyz": "O -1.10 0.73 -1.27; O 1.50 1.09 -0.34; O 1.26 -1.27 0.71; O -1.67 -0.45 1.12; Sc 2.47 -0.61 -1.03; Sc 0.03 -1.49 2.38; Sc -2.55 1.22 0.10; O -1.56 -2.40 -1.50; Sc -2.04 -0.47 -2.56; Sc 1.89 2.38 1.35; O 1.41 -2.38 -1.87; Sc -2.57 -2.21 0.36; O -0.93 -3.03 1.32; Sc 0.11 -3.54 -0.52"}}}}, "notes_on_the_results": {"doubts": ["At charge 0 in cell 2, in r²SCAN, r²SCAN+rVV10, PBEsol, HSE06 and DD-PBE0, much of the spin lies in the film, away from the guest."]}, "run_times": ["the guest's starting places, by geometry alone, 2 runs: 7 to 10 s each on 4 vCPUs (AMD EPYC).", "relaxations with a learned potential, and not DFT, 16 runs (106 atoms): 5 to 19 s each on one shared H100.", "relaxations at each charge, in r²SCAN at the searches' cutoff, in our DFT code, 2 runs (106 atoms): 1,233 to 2,041 s each on 16 vCPUs (Intel Xeon).", "relaxations at each charge, in r²SCAN at the searches' cutoff, in our DFT code, 9 runs (106 atoms): 127 to 1,216 s each on 4 vCPUs (AMD EPYC 9755, Intel Xeon).", "single points in r²SCAN, then r²SCAN+rVV10, then PBEsol, with the search for lower states, in our DFT code, 10 runs (105 to 106 atoms): 90 to 645 s each on 8 vCPUs (AMD EPYC, Intel Xeon).", "single points in HSE06, then DD-PBE0, with the search for lower states, in our DFT code, 2 runs (105 atoms): 17 to 23 s each on one H200.", "relaxations of the film with the guest taken out, in r²SCAN at the searches' cutoff, in our DFT code, 2 runs (105 atoms): 386 to 718 s each on 4 vCPUs (Intel Xeon).", "single points in r²SCAN, with the search for lower states, in our DFT code, 2 runs (105 atoms): 58 to 105 s each on 8 vCPUs (AMD EPYC).", "single points in HSE06, then DD-PBE0, with the search for lower states, in our DFT code, 8 runs (106 atoms): 206 to 3,234 s each on 16 vCPUs (AMD EPYC, Intel Xeon).", "the free atom in r²SCAN, in our DFT code (1 atoms): 21 s on 8 vCPUs (AMD EPYC).", "the free atom in r²SCAN+rVV10, in our DFT code (1 atoms): 31 s on 8 vCPUs (AMD EPYC).", "the free atom in PBEsol, in our DFT code (1 atoms): 10 s on 8 vCPUs (AMD EPYC).", "the free atom in HSE06, in our DFT code (1 atoms): 35 s on 8 vCPUs (AMD EPYC).", "the free atom in DD-PBE0, in our DFT code (1 atoms): 31 s on 8 vCPUs (AMD EPYC).", "the guest's own crystal, relaxed in r²SCAN, in our DFT code (1 atoms): 8 s on 8 vCPUs (AMD EPYC).", "the guest's own crystal, relaxed in r²SCAN+rVV10, in our DFT code (1 atoms): 10 s on 8 vCPUs (AMD EPYC).", "the guest's own crystal, relaxed in PBEsol, in our DFT code (1 atoms): 7 s on 8 vCPUs (AMD EPYC)."]}